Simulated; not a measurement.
{"formula": "C6H13Cl2Fe2NO11", "space_group": "Cc", "property": "effective masses", "method": {"name": "r²SCAN+U+rVV10 without spin–orbit coupling or phonons, as the bare bands' conductivity masses, averaged over each edge's carriers at 300 K", "program": "The DFT code and BoltzTraP2 26.3.1"}, "notes": ["A carrier's mass is the harmonic mean over directions.", "The distance to the next band is the least at one k-point, among the states within 0.1 eV of the edge.", "A density-of-states mass is that of one band with both spins which would hold as many carriers.", "The moments are held in their order, which a real crystal may have lost at 300 K. Another order, even of nearly the same energy, can halve or double a heavy mass.", "Values are capped at 50 mₑ. A heavier mass is only rough, and the interpolation's noise can make it far too light.", "These masses can depend strongly on the U, and with the same U two codes differed by a quarter in one of our tests. Real carriers in such a crystal may hop as small polarons, which are left out.", "Coordinates of k are in the reciprocal axes of the conventional cell.", "The remaining notes are on the crystal's structure and ground state.", "In our tests on oxides, the gap in r²SCAN with a U missed measured ones by 0.5 eV on average, and was about as often too wide as too narrow.", "r²SCAN+U+rVV10 can choose the wrong magnetic order, or give one to a crystal that really has none."], "caution": "Some of these results are doubtful; see the notes after them.", "values": {"electron_mass_mₑ": "over 50", "electron_masses_by_direction_mₑ": {"at 19° from the normal to the ab plane": "over 50", "at 19° from a": "over 50", "along b": "over 50"}, "electron_density_of_states_mass_mₑ": 20, "effective_density_of_conduction_states_at_300_K_per_cm3": 2.3e+21, "conduction_bottom_at": "Γ", "distance_to_the_next_conduction_band_of_its_spin_eV": 0.0, "distance_to_the_conduction_bottom_of_the_other_spin_eV": 0.05, "hole_mass_mₑ": 16, "hole_masses_by_direction_mₑ": {"at 2° from c": 7.0, "along b": 39, "at 2° from the normal to the bc plane": "over 50"}, "hole_density_of_states_mass_mₑ": 7.0, "effective_density_of_valence_states_at_300_K_per_cm3": 4.6e+20, "valence_top_at": "zone-boundary point k = (0, 1, 0)", "distance_to_the_next_valence_band_of_its_spin_eV": 0.0, "distance_to_the_valence_top_of_the_other_spin_eV": 0.05}, "structure": {"cell": {"a": 9.024, "b": 14.482, "c": 12.971, "beta": 113}, "sites": [["N", "4a", 0.0027, 0.1112, 0.0004], ["H", "4a", 0.0353, 0.2426, 0.9464], ["H", "4a", -0.0108, 0.0725, 0.9306], ["H", "4a", 0.072, 0.0583, 0.3749], ["H", "4a", 0.1231, 0.1113, 0.0513], ["H", "4a", 0.161, 0.4273, 0.5591], ["H", "4a", 0.1924, 0.323, 0.4045], ["H", "4a", 0.2424, 0.2194, 0.3548], ["H", "4a", 0.2796, 0.3262, 0.3034], ["H", "4a", 0.3285, 0.5516, 0.5856], ["H", "4a", 0.389, 0.4217, 0.8404], ["H", "4a", 0.4469, 0.2588, 0.5464], ["H", "4a", 0.4403, 0.4223, 0.5416], ["H", "4a", 0.3909, 0.4873, 0.6931], ["Fe", "4a", 0.0325, 0.2988, 0.6205], ["Fe", "4a", 0.4083, 0.0395, 0.8999], ["C", "4a", 0.0589, 0.4296, 0.7912], ["C", "4a", 0.1655, 0.1677, 0.7912], ["C", "4a", 0.2804, 0.2906, 0.3778], ["C", "4a", 0.2905, 0.1833, 0.7399], ["C", "4a", 0.3783, 0.0847, 0.2238], ["C", "4a", 0.4462, 0.2916, 0.4706], ["O", "4a", 0.0374, 0.2124, 0.7512], ["O", "4a", 0.0615, 0.3902, 0.5222], ["O", "4a", 0.098, 0.4788, 0.8774], ["O", "4a", 0.1526, 0.3908, 0.755], ["O", "4a", 0.202, 0.1101, 0.8698], ["O", "4a", 0.255, 0.2424, 0.6627], ["O", "4a", 0.2837, 0.0419, 0.2553], ["O", "4a", 0.3356, 0.4881, 0.6107], ["O", "4a", 0.3401, 0.1392, 0.1416], ["O", "4a", 0.4153, 0.1359, 0.7794], ["O", "4a", 0.4649, 0.4668, 0.8345], ["Cl", "4a", 0.344, 0.065, 0.5079], ["Cl", "4a", 0.3815, 0.307, 0.9923]], "relaxed_in": "r²SCAN+U+rVV10 (U = 2.5 eV on Fe)", "starting_structure": "a measured one from the Crystallography Open Database"}, "ground_state": {"method": "r²SCAN+U+rVV10", "program": "dft", "energy_above_hull_meV_per_atom": 101, "magnetic_order": "ferrimagnetic"}, "notes_on_the_results": {"notes": ["The conduction band comes within 0.02 eV of its bottom at the zone-boundary point k = (0, 1, 0) too.", "Electrons, whose edge lies at Γ: 300 mₑ at 19° from the normal to the ab plane, 2500 at 19° from a and 2900 along b, with a harmonic mean of 740. Their band comes within 0.02 eV of that edge at the zone-boundary point k = (0, 1, 0), where the gap counts as direct. Their density-of-states mass, that of one band with both spins which would hold as many carriers as all their valleys do, is 20.3 mₑ. At the edge's own wavevector, the next band of its spin lies 0.02 eV higher. Among the states within 0.1 eV of the edge, that vertical distance falls to zero. The other spin's edge lies about 0.05 eV higher.", "Holes, whose edge lies at the zone-boundary point k = (0, 1, 0): 6.97 mₑ at 2° from c, 39.0 along b and 74 at 2° from the normal to the bc plane, with a harmonic mean of 16.4. Their density-of-states mass, that of one band with both spins which would hold as many carriers as all their valleys do, is 7.00 mₑ. At the edge's own wavevector, the next band of its spin lies 0.18 eV lower. Among the states within 0.1 eV of the edge, that vertical distance falls to zero. The other spin's edge lies about 0.05 eV lower.", "The remaining notes are on the crystal's structure and ground state.", "Its opposed Fe moments are equal, as in an antiferromagnet, and it counts as ferrimagnetic only because no symmetry relates their sites."], "on_the_method": {"known_error": "We have no test on magnets or on bands as narrow as its electrons' and holes', whose masses depend strongly on the functional and the U, and whose real carriers often hop as small polarons."}}, "run_times": {"this_property": ["r²SCAN+U+rVV10 single point with band energies, 5 runs (70 atoms, 63 k-points, spin-polarised): from 2.3 min (bands at 28 k-points) to 15 min (bands at 320 k-points) on 16 vCPUs (AMD EPYC), summing to 40 min.", "BoltzTraP2, band interpolation and Boltzmann transport (70 atoms, 24 bands, 179 irreducible k-points): 6 s on 4 vCPUs (AMD EPYC).", "Together these used 11 vCPU-hours."]}}